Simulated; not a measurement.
{"formula": "Rb4NpPu3O8", "space_group": "R-3m", "property": "effective masses", "method": {"name": "r²SCAN without spin–orbit coupling or phonons, as the bare bands' conductivity masses, averaged over each edge's carriers at 300 K", "program": "The DFT code and BoltzTraP2 26.3.1"}, "notes": ["A carrier's mass is the harmonic mean over directions.", "The distance to the next band is the least at one k-point, among the states within 0.1 eV of the edge.", "The moments are held in their order, which a real crystal may have lost at 300 K. Another order, even of nearly the same energy, can halve or double a heavy mass.", "Values are capped at 50 mₑ. A heavier mass is only rough, and the interpolation's noise can make it far too light.", "The calculated cell is nearly 8 copies of a smaller one. That folds the bands, so the next band can be the same one, brought from another wavevector.", "In reality an actinide's 5f bands are much changed by spin–orbit coupling and by correlation, which are left out, so the figures for any edge that is made of them are only a rough guide.", "The remaining notes are on the crystal's structure and ground state.", "A partly filled 5f shell has several states in r²SCAN, and a calculation can end in one that is up to 0.1 eV per atom above the lowest, with another gap and another ranking of the magnetic orders.", "The ground state's moments on neptunium and plutonium are the spins alone, without the orbital moments that spin–orbit coupling brings. The real moments on neptunium and plutonium, and their order, may be quite different, or they may vanish.", "r²SCAN puts the filled 5f levels of neptunium and plutonium too high and the empty ones too low, so the real gap may be much wider than r²SCAN's, as it was by 1.5 to 2 eV in our tests of three dioxides.", "With spin–orbit coupling a gap in r²SCAN is usually too narrow, so it needn't be nearer the real one than the gap without.", "r²SCAN can choose the wrong magnetic order, or give one to a crystal that really has none."], "caution": "Some of these results are doubtful; see the notes after them.", "structure": {"cell": {"a": 7.248, "c": 19.542}, "sites": [["Rb", "3a", 0, 0, 0], ["Rb", "9e", 0.5, 0, 0], ["Np", "3b", 0, 0, 0.5], ["Pu", "9d", 0.5, 0, 0.5], ["O", "6c", 0, 0, 0.2257], ["O", "18h", 0.1667, 0.8333, 0.5601]], "relaxed_in": "r²SCAN", "starting_structure": "a calculated one from the Alexandria database"}, "values": {"electron_mass_mₑ": 14, "electron_masses_by_direction_mₑ": {"in the ab plane": 10, "along c": "over 50"}, "electron_density_of_states_mass_mₑ": 19, "effective_density_of_conduction_states_at_300_K_per_cm3": 2e+21, "distance_to_the_next_conduction_band_of_its_spin_eV": 0.0, "hole_mass_mₑ": 17, "hole_masses_by_direction_mₑ": {"in the ab plane": 11, "along c": "over 50"}, "hole_density_of_states_mass_mₑ": 20, "effective_density_of_valence_states_at_300_K_per_cm3": 2.2e+21, "distance_to_the_next_valence_band_of_its_spin_eV": 0.0}, "ground_state": {"method": "r²SCAN", "program": "dft", "energy_above_hull_meV_per_atom": 42, "magnetic_order": "antiferromagnetic"}, "notes_on_the_results": {"notes": ["Electrons: 10.1 mₑ in the ab plane and 55 along c, with a harmonic mean of 13.9. Their density-of-states mass, with all bands and valleys, is 18.6 mₑ. At the edge's own wavevector, the next band of its spin lies 0.16 eV higher. Among the states within 0.1 eV of the edge, that vertical distance falls to zero.", "Holes: 11.2 mₑ in the ab plane and over 16000 along c, with a harmonic mean of 16.7. Their density-of-states mass, with all bands and valleys, is 19.8 mₑ. Two bands of one spin meet at the edge, to within 5 meV.", "The gap of these bands, 0.65 eV, is well under HSE06's, 1.65, so their edges may be other states than the real ones, or have other shapes.", "The remaining notes are on the crystal's structure and ground state.", "Against the structure on which the magnetic orders were first compared, the lowest one's relaxation shifts atoms by up to 0.07 Å.", "The ground state's band edges weren't searched for again with spin–orbit coupling, so its gap with that may be too wide."], "on_the_method": {"known_error": "We have no test on magnets or on bands as narrow as its electrons' and holes', whose masses depend strongly on the functional, and whose real carriers often hop as small polarons."}}, "run_times": {"this_property": ["r²SCAN single point with band energies, 6 runs (32 atoms, 100 k-points, spin-polarised): from 2.8 min (bands at 1 k-point) to 15 min (bands at 320 k-points) on 16 vCPUs (Intel Xeon), summing to 45 min.", "BoltzTraP2, band interpolation and Boltzmann transport (32 atoms, 36 bands, 237 irreducible k-points): 7 s on 4 vCPUs (Intel Xeon).", "Together these used 12 vCPU-hours."]}}